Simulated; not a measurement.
{"step": "NbI2* + H* → NbI* + HI*", "face": "NbSi₂(10-12)", "about": "Part of a network of reactions for the thermal atomic layer deposition of NbSi2 on itself. The slab was cut from the crystal at rev-vdW-DF2's lattice (a = 4.810, c = 6.607 Å), and is 7.6 Å thick, with its lowest 52% of atoms held and Si outermost. In rev-vdW-DF2 it had the lowest surface energy, by only 1 to 3%, of 24 endings of 6 low-index faces that aren't polar, each in its smallest cell, at chemical potentials midway between those of the film's equilibria with its two neighbouring solids. In rev-vdW-DF2's tests of this slab with Cl, CO and an adatom, a finer k-mesh than the energies' moved an energy of adsorption by up to 0.006 eV (0.5%), a wider cell (where the site was the same) by 0.01 eV (1.0%), and more held layers by 0.03 eV (2.5%), where the percentages are of those energies' mean size.", "method": "Plane-wave PAW DFT in our DFT code. rev-vdW-DF2 made the structures and vibrations, from starts that learned potentials proposed, and r²SCAN+rVV10, optB88-vdW and RPBE are single points on those structures. optB88-vdW is close kin to rev-vdW-DF2, so their agreement shows little, and RPBE has no dispersion, so it binds large fragments too weakly. A star marks what is adsorbed. Each fragment is alone in its cell on a clean face, where a film that grows is crowded and rough. Energies are electronic, with no zero-point energy unless they say so. The slab is Nb27Si60, with its lowest 45 atoms held, in a cell of 1.53 nm² by 25 Å, with a dipole correction. Its k-mesh is 2×2 shifted for structures and 3×3 shifted for energies, which are extrapolated from a Gaussian smearing of 0.2 eV. Each energy had a search for lower electronic states. rev-vdW-DF2's also tested for a magnet, and the other methods have spin only where it found one. Wavenumbers are with the slab held still, so by the reduced mass the stretch of a bond to one of its atoms is too low, by up to about half where that atom is much the lighter. Reactants and products are each at their lowest found, and apart, from runs that aren't among those timed here. Atoms count as bonded within 1.22 times the sum of their covalent radii plus 0.1 Å, and hollows of different stacking aren't told apart.", "search": "The learned potential PET-MAD began 18 scans and 40 guesses with the bonds half made, and refined the lowest, which it also tried at 24 other places. Another learned potential climbed from 32 copies of the lowest tops. DFT tried 2 of the lowest paths, and a lower one may exist. Moves between sites and conformers are taken to be faster than the step. One calculator jumped between all these structures, which is the likely cause of any warning on its trajectory's energy.", "known_errors": ["Against 15 barriers of small molecules on Ru, Rh, Ir and NiAl, derived from measurements (three are those of functionals that match molecular beams, one of them RPBE), the mean absolute error was 0.41 eV (46% of the mean size) in rev-vdW-DF2, 0.50 (55%) in r²SCAN+rVV10, 0.35 (39%) in optB88-vdW and 0.16 (18%) in RPBE. On average rev-vdW-DF2 put the 7 from the gas 0.56 eV (77%) too low, the 5 splittings on the surface 0.29 eV (31%) too low and the 3 recombinations 0.28 eV (22%) too high. In rev-vdW-DF2, 29 differences between them of over 0.2 eV (0.87 on average) were 58% off, and 86% had the right sign. So rev-vdW-DF2 missed our pass mark (0.2 eV and 25%, with differences under 50% off and 85% right in sign). RPBE met it. Trends between faces are barely tested. No measured case had a halogen, a precursor or a large ligand, or was on Mo or a silicide.", "In all 26 whole reactions that were checked against tabulated enthalpies (of metal halides, carbonyls and RuO₄), all four methods put the way from the gaseous precursor to the film too far uphill, by a mean 1.6 to 1.9 eV a molecule (47% to 57% of the mean size). Their spread doesn't show this error, and how it's shared among the steps is unknown.", "A random 162 steps were searched again on PET-MAD alone, about three times as hard and from another seed. In rev-vdW-DF2 its top was over 0.1 eV lower (about 14% of a typical barrier) in 24, and that much higher in 11. Only 10 of the lower ones were converged saddles that lead to the products, and those were at most 0.5 eV lower.", "As a test of the program alone, VASP made r²SCAN+rVV10 single points on the same structures for 1099 steps of smaller fragments without spin. Its barriers differed from our DFT code's by a mean 0.004 eV (0.6% of their mean size), and by at most 0.03."], "outcome": "The top is a saddle that was converged on DFT's forces, with a negative curvature along its mode. DFT relaxations from its two sides gave the structures before and after it. Those could stop at 0.05 eV/Å, so either may be a shelf and no true minimum.", "reaction_energy_eV": {"rev-vdW-DF2": 1.93, "r²SCAN+rVV10": 1.97, "optB88-vdW": 1.88, "RPBE": 1.25, "range": "0.72 eV, 41% of their mean size (0.09 eV without RPBE)", "signs": "agree"}, "in_rev-vdW-DF2": {"apart": {"NbI2*": "Nb to 3 Nb and 3 Si; I to 2 Nb; I to 1 Nb", "H*": "H to 1 Nb and 1 Si", "NbI*": "Nb to 2 Nb and 5 Si", "HI*": "I to 1 Nb"}, "along_the_path": {"before": {"eV_against_the_top_on_the_structures_mesh": -2.17, "parting_Nb1–I2_Å": 2.85, "forming_I2–H4_Å": 3.33, "bonded": "Nb to 3 Nb and 3 Si; I to 1 Si; I to 1 Nb; H to 2 Nb"}, "top": {"eV_against_the_top_on_the_structures_mesh": 0.0, "parting_Nb1–I2_Å": 4.35, "forming_I2–H4_Å": 1.66, "bonded": "Nb to 3 Nb and 3 Si"}, "after": {"eV_against_the_top_on_the_structures_mesh": -0.18, "parting_Nb1–I2_Å": 5.17, "forming_I2–H4_Å": 1.69, "bonded": "Nb to 3 Nb and 3 Si"}}, "at_the_top": {"bonds_to_the_slab_Å": {"Nb1–Si(s)": [2.48, 2.57, 2.63], "Nb1–Nb(s)": [2.77, 2.91, 3.31]}, "own_bonds_Å": {"Nb1–I3": 2.7, "I2–H4": 1.66}, "bader_charge_e": 0.23, "bader_charges_e": {"Nb1": 0.71, "I2": 0.02, "I3": -0.44, "H4": -0.06}, "work_function_eV": {"clean": 4.98, "with_it": 4.97}, "d_band_centre_of_the_bonded_atoms_when_clean_eV": 0.62, "largest_move_of_a_slab_atom_Å": 1.1, "wavenumbers_cm-1": "21i 12 25 33 35 92 165 169 175 228 236 1920", "structure_Å": "Nb1 0.00 0.00 0.55; I2 -1.55 3.34 2.86; I3 1.35 0.03 2.89; H4 -0.61 3.10 1.53; Si(s) 0.20 -0.62 -2.00; Nb(s) 1.10 1.82 -1.23; Nb(s) -2.18 -1.77 -1.22; Nb(s) 2.41 -1.07 -0.69; Si(s) -2.40 0.59 -0.15; Si(s) 0.05 -2.44 0.10"}}, "doubts": ["Some of these results are doubtful; see the notes after them."], "notes_on_the_results": {"doubts": ["NbI2* moves an atom of the slab by 1.57 Å, so it doesn't simply lie on the face as that was cut.", "The top moves an atom of the slab by 1.1 Å, so it doesn't simply lie on the face as that was cut."]}, "run_times": ["a search for a fragment's poses with the learned potential PET-MAD (90 atoms): 558 s on 16 vCPUs (AMD EPYC).", "a search for a step's saddles with the learned potential PET-MAD (91 atoms): 3,789 s on 16 vCPUs (Intel Xeon).", "rev-vdW-DF2 search for a saddle and its ends in our DFT code, with the learned potential PET-MAD choosing the steps, 2 runs (91 atoms): 518 to 2,903 s each on 16 vCPUs (AMD EPYC).", "rev-vdW-DF2 relaxation of a slab in our DFT code (87 atoms): 33 s on 16 vCPUs (AMD EPYC).", "rev-vdW-DF2 single point on a slab in our DFT code, with a search for lower electronic states, 3 runs (87 to 91 atoms): 16 to 252 s each on 16 vCPUs (AMD EPYC).", "r²SCAN+rVV10 single point on a slab in our DFT code, with a search for lower electronic states, 2 runs (87 to 91 atoms): 89 to 281 s each on 16 vCPUs (AMD EPYC, Intel Xeon).", "optB88-vdW single point on a slab in our DFT code, with a search for lower electronic states, 2 runs (87 to 91 atoms): 46 to 48 s each on 16 vCPUs (AMD EPYC).", "RPBE single point on a slab in our DFT code, with a search for lower electronic states, 2 runs (87 to 91 atoms): 24 to 51 s each on 16 vCPUs (AMD EPYC).", "searches for saddles and their ends with a learned potential, and not DFT (91 atoms): 28 s on one shared H100.", "rev-vdW-DF2 force constants of an adsorbate by finite differences in our DFT code (91 atoms): 540 s on 16 vCPUs (AMD EPYC)."]}